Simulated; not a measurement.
{"formula": "RbGaCr2O8", "space_group": "C2/m", "property": "Raman spectrum", "method": {"name": "harmonic modes at Γ, from force constants, Born charges and Raman tensors by perturbation theory in r²SCAN, with Placzek's formula for a powder's areas at 532 nm and 300 K, off resonance", "program": "The DFT code, with our own scripts for the modes, their symmetries and their areas", "known_error": "In our tests on 40 insulators, half of 110 measured Raman lines were met within 1.4%, and nine in ten within 7%; the line of largest area was the one that is measured strongest in 8 of 10 crystals (whose spectra we took from memory), and no efficiency was set against a measured one."}, "notes": ["Strongest means of largest area. Widths aren't calculated, and a narrow line may stand taller.", "Only a few kinds of bond are examined in naming a mode's motion, so it may also stretch others.", "The remaining notes are on the crystal's structure and ground state.", "In a chromate or an alkali metal's vanadate, the gap in r²SCAN can be too wide, as four were by 15 to 23% in our tests."], "caution": "Some of these results are doubtful; see the notes after them.", "values": {"lines_allowed_by_symmetry": 15, "strongest_line_cm-1": 967, "strongest_line_percent_of_area": 34, "strongest_line_efficiency_1e-9_per_cm_per_sr": 360, "total_efficiency_1e-9_per_cm_per_sr": 1100, "lines": [{"frequency_cm-1": 90, "symmetry": "Bg", "area_percent_of_strongest": 1, "kinetic_energy_and_motion": "O 100%; turns CrO₄ groups"}, {"frequency_cm-1": 119, "symmetry": "Ag", "area_percent_of_strongest": 15, "kinetic_energy_and_motion": "O 65%, Cr 35%; shifts CrO₄ groups"}, {"frequency_cm-1": 134, "symmetry": "Bg", "area_percent_of_strongest": 3, "kinetic_energy_and_motion": "O 58%, Cr 42%; shifts CrO₄ groups"}, {"frequency_cm-1": 144, "symmetry": "Ag", "area_percent_of_strongest": 4, "kinetic_energy_and_motion": "O 61%, Cr 39%; shifts CrO₄ groups"}, {"frequency_cm-1": 200, "symmetry": "Bg", "area_percent_of_strongest": 2, "kinetic_energy_and_motion": "O 100%; turns CrO₄ groups"}, {"frequency_cm-1": 283, "symmetry": "Ag", "area_percent_of_strongest": 18, "kinetic_energy_and_motion": "O 70%, Cr 30%"}, {"frequency_cm-1": 376, "symmetry": "Ag", "area_percent_of_strongest": 35, "kinetic_energy_and_motion": "O 98%; bends CrO₄ groups"}, {"frequency_cm-1": 399, "symmetry": "Ag", "area_percent_of_strongest": 11, "kinetic_energy_and_motion": "O 81%, Cr 19%; bends CrO₄ groups"}, {"frequency_cm-1": 402, "symmetry": "Bg", "area_percent_of_strongest": 33, "kinetic_energy_and_motion": "O 99%; bends CrO₄ groups"}, {"frequency_cm-1": 411, "symmetry": "Bg", "area_percent_of_strongest": 6, "kinetic_energy_and_motion": "O 80%, Cr 20%; bends CrO₄ groups"}, {"frequency_cm-1": 441, "symmetry": "Ag", "area_percent_of_strongest": 12, "kinetic_energy_and_motion": "O 91%; bends CrO₄ groups"}, {"frequency_cm-1": 817, "symmetry": "Bg", "area_percent_of_strongest": 11, "kinetic_energy_and_motion": "O 63%, Cr 37%; stretches Cr–O antisymmetrically"}, {"frequency_cm-1": 868, "symmetry": "Ag", "area_percent_of_strongest": 27, "kinetic_energy_and_motion": "O 69%, Cr 31%; stretches Cr–O antisymmetrically"}, {"frequency_cm-1": 967, "symmetry": "Ag", "area_percent_of_strongest": 100, "kinetic_energy_and_motion": "O 97%; stretches Cr–O symmetrically"}, {"frequency_cm-1": 1038, "symmetry": "Ag", "area_percent_of_strongest": 17, "kinetic_energy_and_motion": "O 69%, Cr 31%; stretches Cr–O antisymmetrically"}], "optical_modes_by_where_symmetry_allows_them": {"Raman": "9Ag + 6Bg", "infrared": "7Au + 11Bu"}, "mean_electronic_permittivity": 3.23}, "structure": {"cell": {"a": 8.59, "b": 5.442, "c": 8.035, "beta": 95.94}, "sites": [["Rb", "2a", 0, 0, 0], ["Ga", "2c", 0, 0, 0.5], ["Cr", "4i", 0.3771, 0, 0.695], ["O", "4i", 0.2278, 0, 0.5518], ["O", "4i", 0.3231, 0, 0.8794], ["O", "8j", 0.0159, 0.2491, 0.327]], "relaxed_in": "r²SCAN", "starting_structure": "a calculated one from the Materials Cloud three-dimensional crystals database, as copied in the data set Massive Atomic Diversity"}, "ground_state": {"method": "r²SCAN", "program": "dft", "energy_above_hull_meV_per_atom": 0, "magnetic_order": "none"}, "notes_on_the_results": {"notes": ["In the vibration at 967 cm⁻¹, with the largest move of an atom taken as 0.1 Å, the first-order changes of length include +0.05 to +0.11 Å for Cr–O (1.60 to 1.67 Å long, and changing most at 1.63), −0.09 to −0.05 Å for Ga–O (1.96 Å long) and −0.04 to 0.00 Å for Rb–O (2.95 to 3.22 Å long, and changing most at 3.03).", "For the three strongest lines, the sites with at least 15% of the kinetic energy are: O1 (47%), O3 (31%) and O2 (19%) in the Ag line at 967 cm⁻¹; O3 (71%) and O1 (19%) in the Ag line at 376 cm⁻¹; O3 (63%) and O1 (22%) in the Bg line at 402 cm⁻¹. An element's sites are numbered in the structure's order.", "With a least direct gap of only 2.78 eV in r²SCAN, the Raman strengths are rough, and in our test a gap of 1.2 eV gave ZnO the wrong strongest line. They grow fast as a gap narrows, so any error in the gap shows in them, and a laser of 2.33 eV that is near the real gap, or above it, gives other strengths, by resonance.", "A separate calculation of its harmonic spectrum, by frozen waves, found no imaginary mode at its own wavevectors."]}, "run_times": {"this_property": ["r²SCAN DFPT Γ-point phonons, permittivity and Born charges with their ground state (12 atoms, 96 k-points, further k-points of its own for the field's response): 29 s on 16 vCPUs (AMD EPYC).", "r²SCAN DFPT Raman tensors and χ⁽²⁾ with their ground state (12 atoms, 75 k-points, further k-points of its own for the field's response): 37 s on 16 vCPUs (Intel Xeon).", "Together these used 18 vCPU-minutes."]}}